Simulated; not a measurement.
{"formula": "Ca6RhPt", "space_group": "Amm2", "property": "Bader charges", "method": {"name": "r²SCAN+rVV10, with Bader's analysis of the density", "program": "our DFT code", "known_error": "In our tests on over 100 crystals, our DFT code's and VASP's mean charges of an element differed by 0.01 e in the median, and by about 0.3 e at most, in perchlorates, where our DFT code's match a calculation with all the electrons."}, "notes": ["Sites are numbered by element in the order of the structure's list, and are given only where an element's atoms differ by 0.05 e or more.", "A Bader charge is not an oxidation state: in a salt it's usually smaller, and in an alloy it also counts how the atoms share the space.", "Our own script averages the atoms' charges, and gives any maximum of the density on a bond between two like atoms of a non-metal or metalloid to those atoms.", "Electrons between the atoms, as in an electride, count as an atom's unless the density has a maximum there.", "The values leave out spin–orbit coupling."], "values": {"mean_charges_e": {"Ca": 1.02, "Rh": -3.14, "Pt": -3.0}, "charges_of_unlike_sites_e": {"Ca1": 1.09, "Ca2": 1.06, "Ca3": 1.09, "Ca4": 0.9}, "mean_basin_volumes_Å3": {"Ca": 21.5, "Rh": 55.4, "Pt": 54.4}}, "structure": {"cell": {"a": 9.374, "b": 4.061, "c": 12.547}, "sites": [["Ca", "2a", 0, 0, 0], ["Ca", "2b", 0.5, 0, 0.1616], ["Ca", "4c", 0.1796, 0, 0.7326], ["Ca", "4c", 0.3149, 0, 0.432], ["Rh", "2a", 0, 0, 0.3384], ["Pt", "2b", 0.5, 0, 0.8271]], "relaxed_in": "r²SCAN+rVV10", "starting_structure": "a calculated one from the Open Quantum Materials Database"}, "ground_state": {"method": "r²SCAN+rVV10", "program": "our DFT code", "energy_above_hull_meV_per_atom": 13, "magnetic_order": "none"}, "run_times": {"this_property": ["Our DFT code, r²SCAN+rVV10 single point with Bader charges (8 atoms, 384 k-points): 17 s on 16 vCPUs (AMD EPYC)."]}}